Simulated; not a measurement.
{"material": "amorphous SiO₂/largely crystalline HfO₂ with an oxide layer of Pr, at 3.6×10¹⁴ cations/cm²", "family": "thinner and thicker dipole layers between amorphous silica and largely crystalline hafnia", "design": {"dopant": "Pr", "codopant": null, "share": 50, "cations": 4}, "added_cations_1e14_per_cm2": {"Pr": 3.63}, "method": "Learned potentials made this structure. NEP89 quenched the two films, and PET-MAD relaxed them, and then, with every mass set to 25 u, melted the middle of the stack at 5000 K, held it at 3200 K for 4.5 ps, cooled it to 1400 K in 9 ps and then to 100 K, and relaxed it. r²SCAN in our DFT code at 500 eV (PAW, Γ point, dipole correction) then relaxed it for up to 12 steps, towards 0.12 eV/Å. Atoms tagged 0 stayed where the potentials put them, and those tagged 2 moved as one body. The undoped stacks' and crystalline oxides' values were calculated beforehand in our DFT code, with the same PAW files. A threshold shift is the vacuum step of a blank, which is the same stack with a layer of HfO₂, less this stack's. The learned potential is poor for open 4f shells, so it melted La in place of Pr, and only the DFT relaxation tells the two apart. There Pr is trivalent, with its 4f electrons held in the core, so their levels are left out of the gap. The blank's layer has as many cations as this one. What HSE06 adds to the blank is taken from a blank with eight. No cell was tested for whether bonds still join the silica to the hafnia.", "check_against_measurements": "At this dose the method failed its check. With La, Al and Y, mean shifts from the blank were 0.165 V off, where predicting no shift gives 0.166, though the three came out in the measured order. From the stack with no layer, which wasn't the check's zero, they were 0.05 V off. The measured values were interpolated or scaled from other doses, and the other elements and quantities are unchecked at this one. No measured shift was compared for Pr.", "limits": "There is no silicon channel, gate metal or fixed charge, and the layer was put at the interface by hand. The potentials have no explicit long-range electrostatics. PET-MAD's energies favour large dipoles more than r²SCAN's do, so it probably exaggerates differences between layers. The slab's free faces can set its gap. The melt's height is fixed by an assumed volume for each oxide, which the added thickness mostly repeats.", "note": "This is one small glass. Its step scatters from glass to glass by 0.6 to 1.2 V, depending on the layer, so only the mean of many is a prediction. A state's shares are as our DFT code divides it among the atoms, and another division would give other shares.", "caution": "Some of these results are doubtful; see the notes after them.", "zero_of_the_shifts": "The blank only adds HfO₂ to HfO₂, which should shift nothing, yet its vacuum step lies 0.21 ± 0.05 V from that of the stack with no layer, for an unknown cause. So the zero of these shifts is unsure by about that much, and those from the blank were mostly more negative than the measured ones.", "threshold_shift_of_all_cells_V": {"mean": -0.309, "standard_error": 0.072, "cells": 127, "mean_from_the_stack_with_no_layer": -0.095}, "r2SCAN": {"vacuum_step_hafnia_less_silica_eV": -1.76, "slab_gap_eV": 3.362, "highest_filled_state_shares": {"Si": 0.02, "O": 0.95, "Hf": 0.01, "Pr": 0.02}, "lowest_empty_state_shares": {"Si": 0.0, "O": 0.48, "Hf": 0.52, "Pr": 0.0}, "threshold_shift_V": 0.748, "largest_force_left_eV_per_angstrom": 1.005, "dopants": {"Pr": {"effective_coordination_number": 5.37, "oxygen_bond_angstrom": 2.434, "share_of_its_oxygens_on_Si": 0.61, "share_of_its_oxygens_on_Hf": 0.5}}, "Si_O_Si_bridges": 39, "oxygens_on_one_Si": 18, "O_O_bonds": 0}, "structure_from_the_learned_potentials": {"cell_angstrom": [10.5, 10.5, 28.0], "elements": "Si O Si Si Si O O O O Si O O Si O O O O O Si O O Si O O Si Si O Si O Si O O O O Si O O Si O Si O O O Si Si O Si Si Si O Si O O O Si O O O O O O O O Si O O O O O Si O O Hf O Hf O O O O O O Hf O O O Hf Hf O Hf O O Hf Hf Hf O O Hf O Hf O O Hf Hf Hf O Hf O O O Hf O O Hf Hf Hf O O O O O O Hf O O Hf O O O O O O O O O O Hf O O Hf Hf O O O O Pr Pr O O Pr Pr O O O O", "tags": "0000100111000100000111001101100111011011100001101100001110011011110010002212121222122121222221112111211221222211221221211221112222211111121111111111111111", "positions_angstrom": [[8.664, 9.329, 6.271], [10.185, 8.838, 6.21], [7.684, 6.596, 6.124], [7.259, 2.282, 8.55], [9.526, 8.787, 15.977], [2.057, 10.131, 6.192], [5.978, 1.662, 7.756], [2.443, 2.077, 10.599], [6.063, 9.416, 14.009], [1.937, 1.829, 9.081], [9.453, 3.037, 5.278], [3.985, 9.291, 7.668], [4.941, 5.082, 6.298], [0.701, 0.796, 9.078], [10.035, 4.465, 7.526], [1.264, 8.725, 8.256], [8.048, 9.364, 7.791], [1.68, 3.224, 8.324], [7.469, 8.053, 8.591], [4.128, 3.857, 14.415], [3.418, 7.625, 9.746], [3.694, 8.714, 16.259], [6.226, 5.941, 5.781], [8.746, 0.332, 5.661], [5.544, 4.641, 9.286], [3.556, 3.11, 11.201], [8.416, 2.32, 7.435], [8.581, 0.346, 10.767], [4.462, 3.659, 9.978], [5.539, 1.998, 6.211], [4.389, 0.881, 5.94], [2.705, 4.377, 11.778], [7.906, 8.787, 15.753], [7.846, 1.448, 9.788], [3.386, 0.126, 6.982], [1.523, 9.313, 10.75], [0.644, 4.941, 10.021], [2.026, 5.938, 6.145], [9.5, 1.233, 11.768], [2.639, 8.15, 11.11], [6.906, 3.772, 9.055], [6.88, 1.986, 5.288], [7.811, 8.13, 5.523], [4.512, 8.522, 8.969], [0.859, 4.606, 8.44], [8.086, 5.864, 12.017], [5.232, 2.892, 13.712], [1.22, 8.806, 6.634], [1.354, 5.3, 11.481], [5.997, 5.794, 10.297], [9.922, 4.499, 5.898], [8.8, 5.603, 5.502], [1.813, 5.718, 7.746], [5.887, 7.891, 8.45], [7.075, 6.682, 11.129], [6.603, 3.531, 13.123], [10.017, 10.069, 17.086], [4.932, 5.23, 7.901], [3.539, 5.602, 5.679], [9.556, 9.729, 10.0], [3.507, 7.812, 17.679], [0.9, 5.006, 5.381], [5.024, 9.606, 10.079], [0.605, 9.713, 9.468], [7.834, 7.727, 10.122], [1.823, 6.848, 11.571], [4.967, 3.49, 5.987], [1.839, 7.519, 5.892], [6.129, 7.55, 12.15], [8.409, 1.913, 5.864], [7.998, 6.759, 7.739], [3.024, 1.074, 8.225], [6.023, 5.11, 21.197], [7.135, 3.36, 20.906], [9.983, 3.569, 18.548], [9.856, 10.358, 20.709], [10.302, 9.112, 14.628], [7.465, 1.611, 22.72], [7.051, 0.207, 17.654], [4.656, 1.608, 22.672], [9.855, 3.353, 20.704], [3.359, 10.357, 22.295], [4.389, 2.319, 12.337], [1.887, 10.357, 20.903], [7.136, 10.362, 20.907], [1.537, 0.636, 17.217], [0.771, 1.607, 21.186], [2.333, 9.561, 16.282], [0.773, 8.608, 21.188], [2.214, 8.608, 22.718], [2.214, 1.61, 22.712], [8.611, 3.358, 22.293], [0.773, 5.106, 21.187], [5.038, 6.713, 18.531], [7.944, 4.297, 15.572], [3.431, 5.254, 18.445], [6.024, 8.612, 21.195], [8.506, 0.978, 15.097], [8.847, 0.113, 18.609], [8.469, 8.758, 18.979], [4.607, 10.36, 20.712], [9.436, 7.097, 18.675], [9.203, 2.788, 15.653], [8.61, 10.36, 22.295], [7.467, 5.109, 22.722], [6.711, 0.122, 15.438], [9.908, 1.608, 22.665], [4.657, 5.109, 22.671], [1.885, 6.858, 20.904], [6.02, 1.611, 21.196], [5.384, 3.381, 17.059], [5.702, 1.775, 19.178], [3.359, 6.857, 22.296], [3.357, 3.358, 22.295], [7.048, 4.43, 17.339], [9.854, 6.856, 20.705], [4.657, 8.607, 22.668], [9.891, 7.398, 16.747], [2.214, 5.107, 22.717], [4.881, 9.837, 16.578], [6.244, 6.317, 16.984], [8.613, 6.858, 22.296], [7.467, 8.614, 22.722], [0.263, 1.527, 18.847], [5.17, 10.492, 18.484], [0.653, 5.242, 19.035], [4.606, 6.858, 20.712], [9.909, 5.106, 22.662], [4.606, 3.358, 20.713], [1.886, 3.359, 20.9], [9.909, 8.603, 22.664], [5.871, 4.921, 19.138], [8.61, 5.19, 18.496], [1.767, 5.953, 16.081], [5.686, 8.605, 19.095], [1.875, 6.481, 17.885], [0.391, 4.939, 12.682], [7.135, 6.861, 20.912], [5.543, 9.443, 11.999], [4.294, 3.259, 18.6], [5.653, 1.594, 14.627], [0.769, 8.027, 18.936], [10.148, 2.871, 13.943], [4.226, 7.694, 15.157], [6.347, 7.148, 14.621], [0.211, 0.51, 13.6], [7.386, 10.16, 11.591], [8.388, 2.628, 17.735], [1.843, 4.253, 14.647], [8.684, 3.694, 12.239], [3.3, 1.393, 18.106], [3.584, 8.807, 12.228], [1.204, 1.535, 15.601], [0.209, 3.654, 16.734]]}, "structure_after_r2SCAN": {"cell_angstrom": [10.5, 10.5, 28.0], "elements": "Si O Si Si Si O O O O Si O O Si O O O O O Si O O Si O O Si Si O Si O Si O O O O Si O O Si O Si O O O Si Si O Si Si Si O Si O O O Si O O O O O O O O Si O O O O O Si O O Hf O Hf O O O O O O Hf O O O Hf Hf O Hf O O Hf Hf Hf O O Hf O Hf O O Hf Hf Hf O Hf O O O Hf O O Hf Hf Hf O O O O O O Hf O O Hf O O O O O O O O O O Hf O O Hf Hf O O O O Pr Pr O O Pr Pr O O O O", "tags": "0000100111000100000111001101100111011011100001101100001110011011110010002212121222122121222221112111211221222211221221211221112222211111121111111111111111", "positions_angstrom": [[8.664, 9.329, 6.271], [10.185, 8.838, 6.21], [7.684, 6.596, 6.124], [7.259, 2.282, 8.55], [9.841, 8.879, 15.402], [2.057, 10.131, 6.192], [5.978, 1.662, 7.756], [2.339, 2.047, 10.593], [6.062, 9.273, 13.878], [1.895, 1.808, 9.038], [9.453, 3.037, 5.278], [3.985, 9.291, 7.668], [4.941, 5.082, 6.298], [0.659, 0.779, 9.01], [10.035, 4.465, 7.526], [1.264, 8.725, 8.256], [8.048, 9.364, 7.791], [1.68, 3.224, 8.324], [7.469, 8.053, 8.591], [4.278, 3.725, 14.377], [3.412, 7.658, 9.779], [4.028, 8.475, 16.151], [6.226, 5.941, 5.781], [8.746, 0.332, 5.661], [5.527, 4.609, 9.272], [3.501, 3.096, 11.125], [8.416, 2.32, 7.435], [8.588, 0.382, 10.775], [4.387, 3.632, 9.897], [5.539, 1.998, 6.211], [4.389, 0.881, 5.94], [2.677, 4.356, 11.769], [8.213, 8.772, 15.198], [7.803, 1.401, 9.756], [3.386, 0.126, 6.982], [1.455, 9.345, 10.732], [0.662, 4.978, 10.018], [2.026, 5.938, 6.145], [9.606, 1.289, 11.647], [2.623, 8.202, 11.12], [6.89, 3.763, 9.038], [6.88, 1.986, 5.288], [7.811, 8.13, 5.523], [4.512, 8.522, 8.969], [0.859, 4.606, 8.44], [7.883, 5.937, 12.262], [5.256, 2.743, 13.566], [1.22, 8.806, 6.634], [1.345, 5.337, 11.487], [5.977, 5.723, 10.315], [9.922, 4.499, 5.898], [8.8, 5.603, 5.502], [1.813, 5.718, 7.746], [5.887, 7.891, 8.45], [7.006, 6.672, 11.133], [6.571, 3.413, 12.945], [10.322, 10.212, 16.472], [4.932, 5.23, 7.901], [3.539, 5.602, 5.679], [9.516, 9.715, 9.982], [4.076, 7.516, 17.551], [0.9, 5.006, 5.381], [4.998, 9.66, 10.027], [0.542, 9.701, 9.419], [7.843, 7.645, 10.115], [1.845, 6.87, 11.603], [4.967, 3.49, 5.987], [1.839, 7.519, 5.892], [5.97, 7.62, 11.965], [8.409, 1.913, 5.864], [7.998, 6.759, 7.739], [3.024, 1.074, 8.225], [6.6, 4.702, 20.883], [7.711, 2.952, 20.593], [10.621, 3.176, 18.267], [10.433, 9.95, 20.395], [10.616, 9.256, 14.059], [8.042, 1.203, 22.407], [7.653, -0.106, 17.354], [5.233, 1.199, 22.359], [10.432, 2.945, 20.391], [3.935, 9.949, 21.982], [4.299, 2.249, 12.231], [2.463, 9.948, 20.59], [7.713, 9.954, 20.593], [2.075, 0.757, 16.55], [1.348, 1.199, 20.872], [2.691, 9.35, 16.269], [1.35, 8.199, 20.875], [2.791, 8.2, 22.404], [2.79, 1.202, 22.398], [9.187, 2.949, 21.98], [1.35, 4.698, 20.873], [5.697, 6.32, 18.175], [8.634, 3.828, 15.122], [4.168, 4.883, 18.116], [6.6, 8.203, 20.881], [8.447, 0.923, 14.538], [9.488, -0.119, 18.304], [9.153, 8.506, 18.64], [5.184, 9.952, 20.399], [10.059, 6.893, 18.13], [9.644, 2.151, 15.425], [9.187, 9.952, 21.982], [8.044, 4.7, 22.409], [6.836, 0.012, 15.143], [10.485, 1.2, 22.351], [5.234, 4.701, 22.358], [2.462, 6.449, 20.591], [6.597, 1.202, 20.882], [6.171, 2.977, 16.721], [6.145, 1.328, 18.874], [3.936, 6.448, 21.983], [3.933, 2.949, 21.982], [7.714, 4.179, 16.915], [10.43, 6.448, 20.391], [5.234, 8.199, 22.354], [10.204, 7.542, 16.257], [2.79, 4.699, 22.404], [5.239, 9.619, 16.455], [6.818, 6.0, 16.548], [9.19, 6.45, 21.983], [8.044, 8.206, 22.408], [0.724, 1.147, 18.671], [5.972, 9.965, 18.262], [1.368, 4.706, 18.781], [5.182, 6.45, 20.398], [10.485, 4.698, 22.348], [5.182, 2.95, 20.399], [2.462, 2.951, 20.586], [10.486, 8.195, 22.351], [6.625, 4.605, 18.783], [9.389, 4.911, 17.938], [1.895, 5.492, 16.12], [6.46, 8.114, 18.796], [2.541, 6.057, 17.775], [0.385, 4.948, 12.688], [7.712, 6.453, 20.598], [5.525, 9.551, 11.932], [4.958, 2.917, 18.212], [5.617, 1.347, 14.324], [1.366, 7.59, 18.572], [10.67, 2.479, 13.78], [4.501, 7.473, 15.03], [6.67, 7.07, 14.269], [1.079, 0.382, 12.831], [7.394, 10.199, 11.606], [8.945, 2.353, 17.479], [2.043, 3.912, 14.451], [8.774, 3.641, 12.59], [3.531, 1.672, 17.563], [3.456, 9.047, 12.212], [2.317, 1.252, 14.708], [0.934, 2.62, 16.495]]}, "notes_on_the_results": {"known_limit": "Where our DFT code holds a lanthanide's 4f shell in the core, it uses pslibrary's PAW files with an added f projector. That projector was set by agreement with VASP, so a repeat in VASP isn't wholly independent. "}, "run_times": ["melt and quench of 2 cells with the learned potential PET-MAD, 64 runs (154 atoms): 2,975 to 7,373 s each on 4 vCPUs (AMD EPYC, Intel Xeon).", "r²SCAN relaxation in our DFT code, 128 runs (154 atoms): 126 to 710 s each on 16 vCPUs (AMD EPYC, Intel Xeon).", "HSE06 single point in our DFT code, 4 runs (154 atoms): 412 to 942 s each on 16 vCPUs (AMD EPYC, Intel Xeon)."]}